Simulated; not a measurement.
{"subject": "Segregation of B as an interstitial to the coincidence interface of tetragonal MoSi2(110) with TiN(001)", "series": ["Guests as interstitials at the coincidence interface of tetragonal MoSi2(110) with TiN(001), in which the guest changes", "B as an interstitial at the interfaces of MoSi2 (C11b), in which the other material or the faces that meet changes"], "method": "Plane-wave PAW r²SCAN, at a cutoff of 510 eV, with no spin–orbit coupling, zero-point energy or entropy. The periodic cell has 204 sites and one guest for every 1.06 nm² of the interface, 9.0 Å from its images. Its size is fixed, and its second interface, whose atoms are held, is 13.7 Å away across the MoSi2. The learned potential PET-MAD proposed forms at the interface from 66 starts. r²SCAN relaxed 6 of those forms, mostly the likeliest to be lowest. The perfect crystal, in a cell of 81 sites, was searched likewise. Throughout, the perfect crystal included, the guest is an added atom. It may prefer another sort of site, which isn't compared here. A guest beside a vacancy wasn't tried, and a large one may lie lower there. Nor was it tried on the sites of the TiN or inside that, where it may lie lower. Relaxations ran to 0.015 eV/Å, looser than the program's default, on 4 k-points with a Gaussian smearing of 0.25 eV. Each energy is a single point on 22 k-points, at a smearing of 0.15 eV, with a search for lower electronic states, extrapolated to no smearing. In those the program solves a few k-points and interpolates to the rest, which isn't its default, and the search's trials take a coarser mesh. The other cells' meshes are about as dense. The other methods are such single points on r²SCAN's lowest structures, scaled to their own volume of MoSi2: PBEsol (480 eV, lengths × 0.9978) and RPBE (480 eV, lengths × 1.0101). Neighbours are an element's atoms up to 1.25 times as far as its nearest. A segregation energy is a form's energy less that of the guest's lowest form in the perfect crystal, so a negative one means that the interface binds it. The perfect crystal's lowest form was also relaxed in r²SCAN in a cell of 432 sites. That changes its lowest energy by -0.38 eV in r²SCAN, -0.33 eV in PBEsol and -0.31 eV in RPBE, and the segregation energies count from there. Whether the guest would dissolve or precipitate isn't tested.", "known_errors": "In our tests on 6 cases at interfaces, twice the area moved the lowest segregation energy by 0.04 eV on average (8% of the mean size, and at most 0.11 eV), and the change in the work of separation by 0.07 eV on average (8% of the mean size, and at most 0.18 eV). Harder searches on other potentials found a form over 0.05 eV lower, in the bulk or at the interface, in none of 20 random cases, and on the faces in 4 of 20. None of those tests had a compound wire or SiO2. An added guest in a conducting compound has many forms. In MoSi2 and WSi2 a defect's energy can converge slowly with the cell's size. So a weak binding's sign may differ at a lower coverage. ", "lab_check": "Too few measurements could be compared to pass or fail our segregation energies at interfaces. Against the only one, a loosely measured enthalpy at Al's interface with Al₂O₃, r²SCAN bound the guest too weakly, by 57% of the measured size.", "clean_interface": {"method": "r²SCAN", "surface_cells_of_wire_and_partner": [6, 12], "angle_between_their_shortest_lattice_vectors_deg": 1.7, "wire_strain_percent": 0, "partner_principal_strains_percent": [2.7, -3.8], "wire_thickness_A": 13.7, "partner_thickness_A": 9.2, "wire_atoms_in_a_full_layer": 18, "wire_atoms_added_at_the_interface": 0, "wires_outer_layers": [{"atoms": 18, "spacing_from_the_partners_first_layer_A": 2.57}], "pairs_across_the_interface": {"Mo-N": {"shortest_A": 2.45, "within_2.7_A": {"pairs_per_nm2": 3.8, "mean_A": 2.54}}, "Mo-Ti": {"shortest_A": 2.78, "within_3.77_A": {"pairs_per_nm2": 16.9, "mean_A": 3.21}}, "Si-N": {"shortest_A": 2.71}, "Si-Ti": {"shortest_A": 2.65, "within_3.25_A": {"pairs_per_nm2": 18.8, "mean_A": 2.9}}}, "work_of_separation_J_m2": 1.18, "work_of_parting_one_layer_within_the_wire_J_m2": 3.23, "found_by": "learned potentials' searches over translations and the number of the wire's formula units, with the lowest forms relaxed in r²SCAN. The orientation and termination were chosen, and the interface was kept sharp."}, "in_the_perfect_crystal": [{"form": "interstitial", "r²SCAN": {"nearest_site_of_the_clean_cell_A": 1.73, "guest_to_neighbours_A": {"Si": [1.99, 1.99, 1.99, 1.99], "Mo": [2.49, 2.49, 2.49, 2.49]}, "guest_Voronoi_volume_A3": 8.9, "largest_move_of_the_host_A": 0.26, "guest_Bader_charge_e": -2.36}}], "at_the_interface": [{"form": "interstitial, on the plane", "such_places_per_nm2": 0.94, "r²SCAN": {"nearest_site_of_the_clean_cell_A": 1.47, "guest_to_neighbours_A": {"N": [1.45]}, "guest_Voronoi_volume_A3": 9.4, "largest_move_of_the_host_A": 0.29, "guest_Bader_charge_e": -0.67, "segregation_energy_eV": -2.63}}, {"form": "interstitial, on the plane", "such_places_per_nm2": 1.88, "r²SCAN": {"nearest_site_of_the_clean_cell_A": 1.48, "guest_to_neighbours_A": {"N": [1.44]}, "guest_Voronoi_volume_A3": 9.2, "largest_move_of_the_host_A": 0.5, "guest_Bader_charge_e": -0.37, "segregation_energy_eV": -2.07}}, {"form": "interstitial, on the plane", "such_places_per_nm2": 1.88, "r²SCAN": {"nearest_site_of_the_clean_cell_A": 1.49, "guest_to_neighbours_A": {"N": [1.49], "Si": [1.94, 2.05]}, "guest_Voronoi_volume_A3": 9.3, "largest_move_of_the_host_A": 0.46, "guest_Bader_charge_e": -0.78, "segregation_energy_eV": -2.02}}, {"form": "interstitial, on the plane", "such_places_per_nm2": 1.88, "r²SCAN": {"nearest_site_of_the_clean_cell_A": 1.17, "guest_to_neighbours_A": {"N": [1.42]}, "guest_Voronoi_volume_A3": 8.8, "largest_move_of_the_host_A": 0.41, "guest_Bader_charge_e": -0.43, "segregation_energy_eV": -2.01}}, {"form": "interstitial, on the plane", "such_places_per_nm2": 1.88, "r²SCAN": {"nearest_site_of_the_clean_cell_A": 1.37, "guest_to_neighbours_A": {"N": [1.43]}, "guest_Voronoi_volume_A3": 9.2, "largest_move_of_the_host_A": 0.35, "guest_Bader_charge_e": -0.24, "segregation_energy_eV": -1.86}}], "lowest_form": {"segregation_energy_eV": {"r²SCAN": -2.63, "PBEsol": -2.55, "RPBE": -2.47}, "agreement": "The methods agree on the sign. In r²SCAN, PBEsol and RPBE the interface binds the guest. They span 0.16 eV, or 6% of the largest."}, "cohesion": {"method": "The cell is parted between its two materials by 13 Å of vacuum, with a dipole correction, and relaxed. The change in the work of separation is the guest's energy on the faces less that in its lowest form at the interface (Rice and Wang's measure), so a positive one strengthens it and a negative one embrittles it. This is ideal brittle parting, with no plasticity, and it matters only as far as the guest gathers there. r²SCAN relaxed 5 of the potential's forms on the faces. The two materials stay joined at the cell's second interface.", "lab_check": "This sort missed its lab check, of the sign of a guest's effect on adhesion. With the guest in the lowest form that counted on either face, r²SCAN (in some cases r²SCAN+rVV10) had the right sign in 12 of 13 cases where it lowers a measured adhesion, and in 6 of 11 where it raises one (3 of 11 before we found values on oxides' faces unsound, and stopped counting them). With the guest kept on the wire's face those were 9 of 13 and 9 of 11. Most of the measurements are loose, and a bare face can be far more reactive than a real one.", "with_the_guest_on_the_face_of_the_wire": {"form": "added, 1.0 Å beyond the outermost plane of the face of MoSi2", "r²SCAN": {"guest_to_neighbours_A": {"Si": [1.87, 1.87], "Mo": [2.4, 2.4]}, "largest_move_of_the_host_A": 0.32, "guest_Bader_charge_e": -1.88, "change_in_work_function_eV": 0.38, "segregation_energy_eV": -1.58}, "change_in_work_of_separation_eV_per_guest": {"r²SCAN": 1.04, "PBEsol": 1.14, "RPBE": 0.93}, "at_this_coverage": {"r²SCAN": {"J_m2": 0.16, "percent_of_the_clean_work": 13.3}}, "agreement": "The methods agree on the sign. In r²SCAN, PBEsol and RPBE it raises the work of separation of the interface. They span 0.21 eV, or 18% of the largest."}, "with_the_guest_on_the_face_of_the_other_material": {"form": "added, 1.2 Å beyond the outermost plane of the face of TiN", "r²SCAN": {"guest_to_neighbours_A": {"N": [1.37]}, "largest_move_of_the_host_A": 0.14, "guest_Bader_charge_e": 0.41, "change_in_work_function_eV": 0.8, "segregation_energy_eV": -0.3}, "change_in_work_of_separation_eV_per_guest": {"r²SCAN": 2.33, "PBEsol": 2.49, "RPBE": 2.3}, "at_this_coverage": {"r²SCAN": {"J_m2": 0.35, "percent_of_the_clean_work": 29.8}}, "agreement": "The methods agree on the sign. In r²SCAN, PBEsol and RPBE it raises the work of this parting, which isn't the easiest. They span 0.19 eV, or 8% of the largest."}}, "structure": {"about": "The lowest form at the interface, relaxed in r²SCAN, in Å, from the guest outwards. The interface is normal to z.", "cell": [[9.035, 0.0, 0.0], [-2.291, 11.755, 0.0], [0.0, 0.0, 22.87]], "atoms": "B 0.00 0.00 0.00; N -0.01 -0.04 1.45; Si 1.23 0.75 -1.39; Si -1.34 -0.57 -1.42; Ti -1.54 1.37 1.35; Ti -1.58 -1.62 1.01; Ti 1.54 -1.46 1.36; Mo 1.06 -1.86 -1.38; Ti 1.65 1.53 1.33; Mo -1.14 1.99 -1.41; N 0.21 2.95 1.39; N -2.96 -0.05 1.41; N 3.02 -0.05 1.41; N -0.17 -3.01 1.46; Ti 0.01 -0.02 3.46; Mo -0.03 0.06 -3.55; Si 3.38 -0.59 -1.22; Si -1.20 -3.22 -1.26; Si -3.48 0.71 -1.23; Si 1.08 3.35 -1.34; N -1.41 1.47 3.43; N 1.43 -1.50 3.44; N 1.60 1.47 3.41; N -1.57 -1.50 3.46; Mo 3.35 2.11 -1.23; Mo -3.48 -1.89 -1.39; N -2.87 2.88 1.39; Si 2.22 -1.25 -3.52; N 2.89 -2.94 1.40; Si -0.04 -2.54 -3.54; Si -2.29 1.37 -3.53; Si 2.27 1.40 -3.56; Si -0.03 2.66 -3.56; N 3.20 2.84 1.26; Si -2.34 -1.27 -3.58; Ti 0.17 2.95 3.43; N -3.12 -2.93 1.47; Ti -0.16 -2.96 3.45; Ti -2.97 -0.04 3.50; Ti 3.01 -0.03 3.49; Ti -1.36 4.28 1.23; Si 3.29 -3.13 -1.29; Ti 1.37 -4.35 1.22; Si 1.06 -4.42 -1.40; Si -3.34 3.27 -1.32; Ti -4.43 1.41 1.42; Si -1.15 4.55 -1.41; Ti 4.51 -1.47 1.40; Ti 1.86 4.43 1.18; Ti -1.80 -4.47 1.31; Ti -2.82 2.96 3.45; Ti 2.85 -2.99 3.47; Ti -3.16 -2.96 3.48; Ti 3.19 2.95 3.48; N 0.00 -0.01 5.59; N -1.23 4.41 3.41; Mo 4.47 0.08 -3.55; Mo -2.29 -3.89 -3.51; Mo 2.23 -3.88 -3.56; N 1.25 -4.44 3.42; Si -3.36 -4.52 -1.22; Mo 2.23 4.00 -3.52; N -4.42 1.45 3.44; Mo -2.31 3.99 -3.56; N 4.45 -1.49 3.45; N 1.79 4.40 3.41; N -1.76 -4.44 3.45; Si 3.30 4.72 -1.26; Ti -1.40 1.45 5.57; Ti 1.41 -1.48 5.57; Si -1.14 -0.60 -5.80; Si 1.09 0.69 -5.80; Ti 1.56 1.45 5.57; Ti -1.54 -1.46 5.61; Mo -1.07 -5.86 -1.22; Ti -4.33 4.32 1.03; Mo 1.11 -1.92 -5.79; Ti 4.35 -4.34 1.05; Mo -1.16 2.01 -5.80; Si 4.48 -2.55 -3.53; Si -0.04 -5.19 -3.53; N 0.18 2.95 5.62; N -3.00 -0.01 5.60; Si -4.56 2.67 -3.51; N 3.02 0.00 5.59; N -0.16 -2.97 5.63; Si -0.02 5.30 -3.54; N -2.70 5.82 1.19; N 2.74 -5.85 1.17; Si 3.37 -0.60 -5.79; Si -1.16 -3.23 -5.80; Si -3.43 0.70 -5.79; Mo 3.30 -5.80 -1.20; Ti 0.38 5.85 3.40; Si 1.11 3.33 -5.81; N -2.84 2.94 5.60; N 2.85 -2.96 5.61; Mo 3.36 2.02 -5.79; Mo -3.42 -1.92 -5.80; N -4.25 4.39 3.41; N 4.27 -4.43 3.43; N 3.19 2.94 5.58; N -3.17 -2.96 5.61; Ti -4.43 1.47 5.53; Ti -1.23 4.43 5.60; Ti 4.45 -1.48 5.55; Ti -2.63 5.85 3.41; Ti 1.25 -4.45 5.62; Ti 1.78 4.42 5.59; Ti -1.77 -4.44 5.59; Si 1.12 -4.52 -5.80; Si 3.36 -3.23 -5.81; Si -3.41 3.32 -5.81; Si -1.17 4.61 -5.81; Ti 3.37 5.85 3.41; Si 4.48 -5.16 -3.49; Si -4.54 5.28 -3.50; N -1.41 1.47 7.59; N 1.42 -1.47 7.59; N -1.56 -1.46 7.63; N 1.56 1.46 7.63; Ti 0.00 0.00 7.94; Mo -0.02 0.03 -8.03; Si -3.40 -4.52 -5.79; Si 3.34 4.62 -5.80; N 0.37 5.86 5.63; Ti -3.02 -0.02 7.67; Ti 3.03 0.02 7.67; N -5.65 5.86 1.43; Ti -0.13 -2.98 7.74; Ti 0.14 2.99 7.74; Mo -1.14 -5.83 -5.79; Ti -4.24 4.44 5.59; Ti 4.24 -4.47 5.60; Si 2.23 -1.28 -8.05; Si -0.01 -2.58 -8.06; Si 2.26 1.35 -8.05; Si -2.29 -1.29 -8.05; Si -2.27 1.34 -8.05; Si -0.03 2.64 -8.06; N -2.65 5.87 5.64; Ti -2.90 2.86 7.71; Ti 2.90 -2.86 7.71; Ti -3.22 -2.92 7.66; Ti 3.23 2.92 7.66; Mo 3.38 -5.84 -5.79; N -4.42 1.45 7.61; N 4.43 -1.45 7.61; N -1.32 4.38 7.81; N 1.32 -4.38 7.81; N -1.79 -4.36 7.82; N 1.80 4.37 7.82; Mo 4.50 0.03 -8.04; Mo 2.26 -3.90 -8.05; Mo -2.27 -3.90 -8.06; Mo 2.23 3.96 -8.06; Mo -2.29 3.96 -8.05; Si -0.02 -5.20 -8.05; Si 4.51 -2.58 -8.07; Si -0.02 5.27 -8.06; Si -4.55 2.64 -8.07; N -4.30 4.38 7.59; N 4.31 -4.38 7.59; N -5.66 5.87 5.60; Ti -2.80 5.77 7.87; Ti 2.80 -5.77 7.87; Si 1.14 0.67 -10.26; Si -1.16 -0.63 -10.26; Mo 1.13 -1.97 -10.27; Mo -1.14 2.00 -10.27; Mo 0.00 0.00 10.55; Si 4.51 -5.20 -8.06; Si -2.24 1.27 10.30; Si 2.24 -1.27 10.30; Si -2.28 -1.30 10.29; Si 2.29 1.30 10.29; Si -4.54 5.26 -8.06; Si -0.02 -2.49 10.35; Si 0.03 2.49 10.35; Si 3.39 -0.64 -10.31; Si -3.40 0.67 -10.31; Si -1.16 -3.26 -10.35; Si 1.14 3.30 -10.36; Mo -3.40 -1.97 -10.30; Mo 3.38 2.01 -10.30; Mo -2.21 -3.96 10.21; Mo 2.21 3.96 10.21; Mo -2.19 3.92 10.29; Mo 2.19 -3.91 10.29; Si 1.14 -4.53 -10.31; Si -1.16 4.56 -10.30; Si 3.37 -3.24 -10.36; Si -3.38 3.27 -10.36; Mo -4.51 0.00 10.45; Ti -5.66 5.88 8.07; Si -4.53 2.57 10.24; Si 4.53 -2.57 10.24; Si 0.03 -5.25 10.42; Si -0.02 5.25 10.42; Si -3.37 -4.55 -10.36; Si 3.35 4.58 -10.36; Mo -1.13 -5.87 -10.33; Si -4.45 5.13 10.28; Si 4.45 -5.13 10.28; Mo 3.41 -5.85 -10.33"}, "run_times": ["relaxations with the learned potential PET-MAD, which propose the guest's sites, 4 runs (81 to 204 atoms): 195 to 457 s each on 16 vCPUs (AMD EPYC, Intel Xeon).", "r²SCAN relaxation, 14 runs (81 to 205 atoms): 67 to 2,027 s each on 8 vCPUs (AMD EPYC, Intel Xeon).", "r²SCAN single point, with a search for lower electronic states, in the DFT code, 4 runs (81 to 82 atoms): 230 to 507 s each on 8 vCPUs (AMD EPYC).", "PBEsol stresses of the perfect crystal, for its lattice, in the DFT code (3 atoms): 20 s on 16 vCPUs (AMD EPYC).", "PBEsol single point, with a search for lower electronic states, in the DFT code, 4 runs (81 to 82 atoms): 78 to 255 s each on 8 vCPUs (AMD EPYC, Intel Xeon).", "RPBE stresses of the perfect crystal, for its lattice, in the DFT code (3 atoms): 19 s on 16 vCPUs (AMD EPYC).", "RPBE single point, with a search for lower electronic states, in the DFT code, 4 runs (81 to 82 atoms): 99 to 208 s each on 8 vCPUs (AMD EPYC).", "r²SCAN single point, with a search for lower electronic states, in the DFT code, 6 runs (204 to 205 atoms): 913 to 3,722 s each on 16 vCPUs (AMD EPYC, Intel Xeon).", "PBEsol single point, with a search for lower electronic states, in the DFT code (205 atoms): 635 s on 16 vCPUs (Intel Xeon).", "PBEsol single point, with a search for lower electronic states, in the DFT code, 2 runs (204 atoms): 29 to 38 s each on one H200.", "RPBE single point, with a search for lower electronic states, in the DFT code (205 atoms): 472 s on 16 vCPUs (AMD EPYC).", "RPBE single point, with a search for lower electronic states, in the DFT code, 2 runs (204 atoms): 25 to 37 s each on one H200.", "r²SCAN relaxation (204 atoms): 15 s on one H200.", "r²SCAN relaxation, 6 runs (204 to 205 atoms): 225 to 1,863 s each on 16 vCPUs (AMD EPYC, Intel Xeon).", "r²SCAN single point, with a search for lower electronic states, in the DFT code (204 atoms): 80 s on one H200.", "r²SCAN relaxation, 2 runs (204 to 433 atoms): 18 to 22 s each on one H100.", "r²SCAN single point, with a search for lower electronic states, in the DFT code, 5 runs (205 to 433 atoms): 57 to 91 s each on one H100.", "PBEsol single point, with a search for lower electronic states, in the DFT code, 5 runs (205 to 433 atoms): 23 to 53 s each on one H100.", "RPBE single point, with a search for lower electronic states, in the DFT code, 5 runs (205 to 433 atoms): 20 to 42 s each on one H100.", "rev-vdW-DF2 stresses of the perfect crystal, for its lattice, in the DFT code (3 atoms): 36 s on 16 vCPUs (Intel Xeon).", "rev-vdW-DF2 single point, with a search for lower electronic states, in the DFT code, 2 runs (81 to 82 atoms): 112 to 179 s each on 8 vCPUs (AMD EPYC, Intel Xeon).", "rev-vdW-DF2 single point, with a search for lower electronic states, in the DFT code, 2 runs (432 to 433 atoms): 22 to 34 s each on one H100."]}